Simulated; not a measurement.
{"material": "amorphous C₈₀H₁₅B₅ at 1.950 g/cm³", "family": "covalent amorphous films", "design": {"base": "C", "second": "B", "second_percent": 5, "third": "H", "third_percent": 15, "fourth": null, "fourth_percent": 0, "packing": 63}, "nominal_atomic_percent": {"B": 5.0, "C": 80.0, "H": 15.0}, "method": "Learned potentials (NEPs) cooled 6 melts of about 110 atoms (starting temperature 4000 K) at 35 to 140 K/ps, at the design's density. Of several coolings of each, the amorphous one of lowest energy was annealed by the learned potential PET-MAD. The amorphous ones were 6 from NEP89. r²SCAN+rVV10 then relaxed each glass's atoms at 0 K. Springs hindered gas molecules from forming while it was hot, and where there is Si they also hinder any O from bonding to C or H. The density is an input. So fast a quench leaves far more dangling bonds than a real film has, and the composition may really crystallise or unmix. VASP then calculated the cells in r²SCAN+rVV10 at one k-point, without spin. A cell counts as relaxed if no force is over 0.15 eV/Å. A learned potential proposes how the ions follow a strain or a field, and directions in which it slides are pinned. That can leave one cell's modulus a fifth too high. The moduli are Voigt's averages, an upper bound. Neighbours are counted within 0.4 Å of the sum of their covalent radii but not across four-membered rings, and their means are over the atoms other than hydrogen. The mean bond length averages each kind of bond's median, and leaves out bonds to hydrogen. The formation energy is from the elements' crystals and molecules, whose runs had their own cutoff and k-meshes, with no correction. The electrons' responses are plain r²SCAN's. The spectrum is of independent electrons on a finer mesh, with the empty bands raised by HSE06's shift. The index is at 633 nm, from ε∞ in a finite field, with that spectrum's dispersion. A defect's absorption can pull a cell's index below √ε∞.", "check_against_measurements": {"summary": "Against measurements on deposited films, at their measured densities, this method's mean error, and its root-mean-square error in a change, were: Young's modulus 15% high and 31% (9 cases, and 4 with no value); index 31% high and 76% (10 cases, and 7 with no value); dielectric constant κ 4% low and 23% (13 cases, and 1 with no value). Over amorphous materials of all sorts, they were 1% high and 2% for 50 bond lengths, and 1% high and 13% for 53 coordination numbers. The index did no better than predicting no change. No formation energy or thermal conductivity was compared.", "properties": {"Young's modulus": {"bar": "missed, with an error in a change of 31%, against a bar of 22% and 143% for predicting no change", "least_change_taken_as_resolved": "37%"}, "dielectric constant κ": {"bar": "missed, with an error in a change of 23%, against a bar of 15% and 40% for predicting no change", "least_change_taken_as_resolved": "27%"}, "mean bond length": {"bar": "missed, with an error in a change of 2.7% among films, against a bar of 2% and 22% for predicting no change", "least_change_taken_as_resolved": "4%"}, "mean coordination number": {"bar": "missed, with an error in a change of 13% (15% among films), against a bar of 10% and 69% for predicting no change", "least_change_taken_as_resolved": "17%"}}, "failed": {"refractive index": "an error in a change of 76%, against a bar of 3.5% and 18% for predicting no change"}}, "density_g_per_cm3": {"mean": 1.95, "standard_error": 0.0, "cells": 6}, "youngs_modulus_gpa": {"mean": 189.132, "standard_error": 8.565, "cells": 6}, "mean_coordination": {"mean": 3.139, "standard_error": 0.028, "cells": 6}, "mean_bond_length_angstrom": {"mean": 1.458, "standard_error": 0.006, "cells": 6}, "formation_energy_ev_per_atom": {"mean": 0.42, "standard_error": 0.017, "cells": 6}, "pressure_gpa": {"mean": 0.828, "standard_error": 1.221, "cells": 6}, "reuss_lower_bound_on_youngs_modulus_gpa": 129.709, "neighbours": {"B": {"C": {"number": 3.152, "median_distance_angstrom": 1.572}, "H": {"number": 0.03, "median_distance_angstrom": 1.188}}, "C": {"B": {"number": 0.196, "median_distance_angstrom": 1.572}, "C": {"number": 2.755, "median_distance_angstrom": 1.442}, "H": {"number": 0.185, "median_distance_angstrom": 1.09}}, "H": {"C": {"number": 0.99, "median_distance_angstrom": 1.09}}}, "notes_on_the_results": {"remarks": ["Cell 1 gave no response to a field. The electrons didn't reach self-consistency.", "Cell 2 gave no response to a field. Its gap in r²SCAN is under 0.25 eV, which is too narrow for a finite field.", "Cell 3 gave no response to a field. Its gap in r²SCAN is under 0.25 eV, which is too narrow for a finite field.", "Cell 4 gave no response to a field. Its gap in r²SCAN is under 0.25 eV, which is too narrow for a finite field.", "HSE06's highest filled and lowest empty levels at Γ, which may be a defect's, lie 0.60, 0.27, 0.28, 0.22 eV apart in the cells. It puts the six levels on each side of the gap 0.48 eV further apart, on average, than r²SCAN does."]}, "run_times": ["melt and quenches on learned NEPs in LAMMPS, and an anneal on PET-MAD-S 1.6, 6 runs (110 to 111 atoms): 5,771 to 8,808 s each on 4 vCPUs (AMD EPYC).", "r²SCAN+rVV10 relaxation in VASP, 6 runs (110 to 111 atoms): 288 to 899 s each on 16 vCPUs (AMD EPYC, Intel Xeon).", "a step, with no result, 4 runs: 28 to 3,616 s each on 16 vCPUs (Intel Xeon).", "r²SCAN+rVV10 elastic constants in VASP, 6 runs (110 to 111 atoms): 488 to 1,002 s each on 16 vCPUs (AMD EPYC, Intel Xeon).", "HSE06 levels in VASP, 4 runs (110 to 111 atoms): 55 to 157 s each on 16 vCPUs (AMD EPYC, Intel Xeon).", "r²SCAN optical spectrum in VASP, 4 runs (110 to 111 atoms): 176 to 349 s each on 16 vCPUs (AMD EPYC, Intel Xeon)."]}